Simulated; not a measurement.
{"formula": "La2Pd3Ga4Si", "space_group": "P-4m2", "property": "electric field gradients and quadrupole couplings", "method": {"name": "r²SCAN", "program": "our DFT code", "known_error": "In our tests on 74 crystals, 83 quadrupole couplings of various elements lay typically 10% from the measured ones, and within 25% four times in five, though small ones can be far off."}, "notes": ["The gradients are for atoms at rest. Vzz is the tensor's principal value of largest size. A coupling is the size of eQVzz/h, for the isotope's tabulated quadrupole moment Q (Stone, IAEA, INDC(NDS)-0833, 2021). A site's number counts its element's sites in the structure's order."], "caution": "Some of these results are doubtful; see the notes after them.", "values": {"sites": {"La": {"Vzz_1e21_V_per_m2": 6.13, "asymmetry": 0.85, "isotope": "139La", "quadrupole_coupling_size_MHz": 30.5, "highest_NQR_line_MHz": 6.03}, "Pd1": {"Vzz_1e21_V_per_m2": -3.01, "asymmetry": 0.0, "isotope": "105Pd", "quadrupole_coupling_size_MHz": 48.0, "highest_NQR_line_MHz": 14.4}, "Pd2": {"Vzz_1e21_V_per_m2": -1.22, "asymmetry": 0.71, "isotope": "105Pd", "quadrupole_coupling_size_MHz": 19.5, "highest_NQR_line_MHz": 5.4}, "Ga1": {"Vzz_1e21_V_per_m2": -2.92, "asymmetry": 0.0, "Vzz_axis": "along c", "isotope": "69Ga", "quadrupole_coupling_size_MHz": 12.1, "highest_NQR_line_MHz": 6.04}, "Ga2": {"Vzz_1e21_V_per_m2": -1.62, "asymmetry": 0.0, "Vzz_axis": "along c", "isotope": "69Ga", "quadrupole_coupling_size_MHz": 6.68, "highest_NQR_line_MHz": 3.34}, "Ga3": {"Vzz_1e21_V_per_m2": 3.82, "asymmetry": 0.1, "Vzz_axis": "at right angles to c", "isotope": "69Ga", "quadrupole_coupling_size_MHz": 15.8, "highest_NQR_line_MHz": 7.91}, "Si": {"Vzz_1e21_V_per_m2": -3.9, "asymmetry": 0.0}}}, "structure": {"cell": {"a": 4.336, "c": 10.378}, "sites": [["La", "2g", 0, 0.5, 0.2506], ["Pd", "1a", 0, 0, 0], ["Pd", "2g", 0, 0.5, 0.6273], ["Ga", "1c", 0.5, 0.5, 0.5], ["Ga", "1d", 0, 0, 0.5], ["Ga", "2g", 0, 0.5, 0.8662], ["Si", "1b", 0.5, 0.5, 0]], "relaxed_in": "r²SCAN", "starting_structure": "a calculated one from the Alexandria database"}, "ground_state": {"method": "r²SCAN", "program": "our DFT code", "energy_above_hull_meV_per_atom": 80, "magnetic_order": "none"}, "notes_on_the_results": {"notes": ["By Löwdin's projections, Ga1's p orbital along the axis of Vzz holds 0.80 electrons, and the two across it 0.71 each on average; Ga2's p orbital along the axis of Vzz holds 0.78 electrons, and the two across it 0.72 each on average; Ga3's p orbital along the axis of Vzz holds 0.70 electrons, and the two across it 0.80 each on average. These counts move charge from anions to cations, so they compare only between sites with like neighbours, and to about 0.03 electron. In our tests an imbalance of under 0.2 electron followed the gradient poorly.", "The gradient at Pd1 and Pd2 is what is left of large parts that cancel. In our repeats of gradients over 0.3 × 10²¹ V/m² that passed our other checks, our DFT code's and VASP's sizes differed by over a quarter at 3 of 36 sites of Pd and 12 of 55 of Pt.", "At La, Pd1, Pd2 and Si, a coarser mesh of k-points may change the gradient by up to a quarter, or by 0.04 × 10²¹ V/m² where it is small.", "Where the asymmetry is near 1, Vzz's sign and axis say little."]}, "run_times": {"this_property": ["Our DFT code, r²SCAN single point with electric field gradients (10 atoms, 2,000 k-points): 29 s on 16 vCPUs (AMD EPYC).", "Our DFT code, r²SCAN single point with electric field gradients (10 atoms, 968 k-points): 65 s on 4 vCPUs (Intel Xeon).", "Our DFT code, r²SCAN single point (10 atoms, 432 k-points): 55 s on 4 vCPUs (Intel Xeon).", "Together these used 16 vCPU-minutes."]}}